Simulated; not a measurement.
{"formula": "Sr4Nb3O10", "space_group": "I4/mmm", "property": "orbital make-up of the electronic states", "method": {"name": "r²SCAN, with Löwdin's projections of the states", "program": "our DFT code", "known_error": "In our tests on 61 crystals, our DFT code and VASP agreed within 0.05 eV on a centre and 1 point on a share nine times in ten, but another choice of orbitals often changes a share by 10 to 60% of itself, and typically moves a centre by 0.1 eV, or by 0.3 for an early metal's d and 0.7 for a metal's p."}, "notes": ["Our DFT code projects the states on free atoms' orbitals, made orthogonal by Löwdin's method, and our own script averages over energy, so counts and shares are approximate.", "A shell's centre is the mean energy of the middle 80% of its filled states, over all its element's atoms, and its marks are the means around their 10% and 90% points. Its count includes its share of the bonds, so a formally empty shell has one too.", "What a shell has below the lowest energy that is counted, as in the 2s bands of N, O and F, is left out, so its count can be short.", "Energies are from the Fermi level, and states are counted down to −12 eV. A shell may have gaps between its marks, so its centre is a mean and needn't be a level. Weight in a distant band can pull a mark far out, and the centre too.", "Densities of states are of both spins, and are converged to about 5%, except beside narrow peaks and in dips. Those at the Fermi level are averaged over about 0.1 eV, so beside a steep edge they take in its tail.", "The rest of the states lies in shells that aren't named, such as most elements' outer s, or in no orbital, as between the atoms. Most metals' empty p shells aren't projected on, so their neighbours' counts and shares take in part of that weight.", "The empty d shell of Sr is projected on for the shares, and not for the counts.", "The d shell of Sr is wide enough to take in part of the neighbours' states, so its weight at the Fermi level can be too high."], "structure": {"cell": {"a": 4.039, "c": 28.663}, "sites": [["Sr", "4e", 0, 0, 0.2967], ["Sr", "4e", 0, 0, 0.4312], ["Nb", "2a", 0, 0, 0], ["Nb", "4e", 0, 0, 0.1409], ["O", "4c", 0, 0.5, 0], ["O", "4e", 0, 0, 0.0709], ["O", "4e", 0, 0, 0.2121], ["O", "8g", 0, 0.5, 0.1404]], "relaxed_in": "r²SCAN", "starting_structure": "a calculated one from the Alexandria database"}, "values": {"filled_shells": {"Nb 4d": {"electrons_per_atom": 3.0, "centre_eV": -5.66, "lower_mark_eV": -8.4, "upper_mark_eV": -0.4}, "O 2p": {"electrons_per_atom": 5.1, "centre_eV": -6.05, "lower_mark_eV": -8.0, "upper_mark_eV": -4.6}}, "states_at_the_fermi_level_per_eV_per_atom": 0.24, "mean_states_per_eV_per_atom_in_ranges_from_the_fermi_level": {"−1.5 to 0 eV": 0.12, "−0.3 to 0 eV": 0.18, "0 to 0.3 eV": 0.34, "0 to 1.5 eV": 0.46}, "shares_at_the_fermi_level_percent": {"Nb 4d": 77, "O 2p": 14, "Sr 4d": 7, "the rest": 2}, "states_at_the_fermi_level_per_eV_per_atom_of_its_element": {"Sr 4d": 0.069, "Nb 4d": 1.06, "O 2p": 0.06}}, "ground_state": {"method": "r²SCAN", "program": "our DFT code", "energy_above_hull_meV_per_atom": 11, "magnetic_order": "none"}, "notes_on_the_results": {"notes": ["Within 1.5 eV of the Fermi level the density of states, per eV and atom and averaged over about 0.1 eV, is highest (0.68) at +1.25 eV. Unaveraged, it is under 0.002, as in a gap or a very light band, from about −4.08 to −1.33 eV."]}, "run_times": {"this_property": ["Our DFT code, r²SCAN single point with density of states, 2 runs (17 atoms, 9×9×9 k-mesh, 17×17×17 k-mesh for the density of states): 35 to 38 s each on 16 vCPUs (AMD EPYC).", "Of these, the runs added for the analysis of the shells (methods run: r²SCAN) used 10 vCPU-minutes.", "Of these, the runs added for the analysis of the Fermi level (methods run: r²SCAN) used 9.3 vCPU-minutes.", "A calculation may also rest on runs that weren't added for it."]}}